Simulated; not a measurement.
{"formula": "AuZn3", "space_group": "P6_3/mmc", "property": "optical response and colour of a metal", "method": {"name": "r²SCAN", "program": "dft", "known_error": "In our tests on 21 metals, its reflectance near 633 nm missed the measured one by 4 percentage points in the median, but by 19 to 28 in copper, TiN and AuAl₂, and in an earlier test by 38 in VN."}, "notes": ["The spectrum is that of independent particles, without local fields or spin–orbit coupling. The free electrons' damping isn't calculated, but taken as 0.1 eV. The transitions between bands are smeared by 0.1 eV, and their lifetimes, which would smooth peaks and dips, are left out.", "A reflectance is a flat surface's at normal incidence, and the colour is that of its mirror reflection in daylight. They and ε are means over polarisations. The film is free-standing and has that mean ε, and the sunlight is AM1.5G. The sphere is far smaller than the wavelength, and a value for a range is a mean over photon energy. The dip is the lowest clear local minimum from 390 to 750 nm, and its place is only rough.", "r²SCAN puts the filled d bands of Au too high, so any transitions from them begin too low, in a true metal by some tenths of an eV.", "The lowest plasmon is taken as the first energy at which ε₁ rises through zero with an ε₂ under 2, or under 5 if that zero is sharp. The strongest peak of energy loss can lie far higher. Over 8 eV ε₁ often grazes zero, so the plasmon can be many eV wide, and another zero could have counted. Its energy hasn't been tested against measurement."], "caution": "The crystal's structure or ground state is in some doubt; see the notes after the results.", "structure": {"cell": {"a": 4.36, "c": 7.827}, "sites": [["Au", "2c", "1/3", "2/3", 0.25], ["Zn", "2b", 0, 0, 0.25], ["Zn", "4f", "1/3", "2/3", 0.5823]], "relaxed_in": "r²SCAN", "starting_structure": "a calculated one from the Alexandria database"}, "values": {"unscreened_plasma_energy_of_free_electrons_eV": 7.14, "least_unscreened_plasma_energy_over_polarisations_eV": 5.79, "polarisation_of_plasmon_and_onset": "across c", "lowest_plasmon_eV": 10.94, "interband_onset_eV": null, "reflectance_percent": {"450 nm": 69, "550 nm": 61, "633 nm": 51, "650 nm": 49}, "permittivity_at_633_nm": {"ε1": 14, "ε2": 22}, "dip_in_reflectance": {"wavelength_nm": 720, "reflectance_percent": 41}, "interband_ε2": {"0.5 eV": 28, "0.75 eV": 22, "1 eV": 17, "1.25 eV": 7.1, "1.5 eV": 3.8, "2 eV": 24, "3 eV": 18, "5 eV": 3.2}, "colour_CIELAB": {"L*": 82, "a*": -4, "b*": -8, "C*": 9}, "sunlight_absorbed_by_an_opaque_piece_percent": 33, "daylight_through_a_10_nm_film_percent": 13, "width_of_hyperbolic_range_eV": 0.15, "absorption_of_a_small_sphere_in_water_um2_per_um3": {"400 to 700 nm": 8.9, "700 to 1350 nm": 7.1}, "mean_interband_ε2_from_800_to_2500_nm": 15}, "ground_state": {"method": "r²SCAN", "program": "dft", "energy_above_hull_meV_per_atom": 20, "magnetic_order": "none"}, "notes_on_the_results": {"notes": ["The free electrons' plasma energy is 7.14 eV (7.7 across c and 5.8 along c). The plasmon is given for light polarised across c, where the crystal conducts best. That polarisation's ε₁ first rises through zero at 1.71 eV, but with an ε₂ of 8.6 that is too damped to count as a plasmon. The lowest zero that is sharp, or has little loss, is the plasmon at 10.94 eV.", "Up to 8 eV, the mean ε₂ of the transitions between bands has a local peak of 36 at 2.4 eV. For light polarised across c, the ε₂ of the transitions between bands is already over 1 at 0.3 eV, the lowest energy that is looked at, so no onset is given. A clear window, in which it stays under 1 just above the plasmon, is looked for only where the plasmon lies under 5 eV.", "At 633 nm, depending on the polarisation, it reflects 49% across c and 55% along c, a contrast of 6 points.", "Between 0.5 and 5 eV, a small sphere of it in water absorbs with its most prominent peak at 1.64 eV, where its cross-section for each volume is 18 μm² per μm³ and ε is −4.3 + 6.7i for the polarisation that absorbs most. By 5 eV that cross-section has risen further, to 163. The sphere's plasmon needs ε₁ near −3.5 and a small ε₂.", "From 1.46 eV to 1.61 eV the crystal is hyperbolic: ε₁ is negative for one polarisation and positive for another, and in both larger in size than ε₂. The loss matters least at 1.51 eV, where ε is −13 + 6.0i across c and 7.5 + 3.5i along c. Its lower end is set by the positive ε₁, and just beyond it ε is 4.0 + 4.1i along c. Its upper end is set by the negative ε₁, and just beyond it ε is −5.6 + 6.4i across c.", "The remaining notes are on the crystal's structure and ground state.", "The crystal lies 20 meV per atom above another structure of this formula, a measured one (COD 1510324) in space group Pm-3n."]}, "run_times": {"this_property": ["r²SCAN single point with independent-particle optics (8 atoms, 600 k-points, 96 bands, k·p interpolation between the k-points): 94 s on 4 vCPUs (Intel Xeon)."]}}